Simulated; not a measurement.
{"step": "CH3OH* → CH3* + OH*", "face": "θ-CuAl₂(101)", "about": "Part of a network of reactions for the thermal atomic layer deposition of CuAl2 on itself. The slab was cut from the crystal at rev-vdW-DF2's lattice (a = 6.044, c = 4.870 Å), and is 6.3 Å thick, with its lowest 42% of atoms held and Al and Cu outermost. In rev-vdW-DF2 its surface energy is 20% above that of the lowest face that was tried, (001), at chemical potentials midway between those of the film's equilibria with its two neighbouring solids. In rev-vdW-DF2's tests of this slab with Cl, CO and an adatom, a finer k-mesh than the energies' moved an energy of adsorption by up to 0.03 eV (2.5%), a wider cell (where the site was the same) by 0.01 eV (1.1%), and more held layers by 0.11 eV (10.4%), where the percentages are of those energies' mean size. By rev-vdW-DF2's static energies this ending would take up more Al even at the film's Al-poor limit, so a lone fragment here binds to a face that would probably be partly covered. The film is taken to be this form of the crystal, though it may grow in another, or be amorphous.", "method": "Plane-wave PAW DFT in our DFT code. rev-vdW-DF2 made the structures and vibrations, from starts that learned potentials proposed, and r²SCAN+rVV10, optB88-vdW and RPBE are single points on those structures. optB88-vdW is close kin to rev-vdW-DF2, so their agreement shows little, and RPBE has no dispersion, so it binds large fragments too weakly. A star marks what is adsorbed. Each fragment is alone in its cell on a clean face, where a film that grows is crowded and rough. Energies are electronic, with no zero-point energy unless they say so. The slab is Al48Cu24, with its lowest 30 atoms held, in a cell of 1.41 nm² by 22.5 Å, with a dipole correction. Its k-mesh is 2×2 shifted for structures and 3×3 shifted for energies, which are extrapolated from a Gaussian smearing of 0.2 eV. Each energy had a search for lower electronic states. rev-vdW-DF2's also tested for a magnet, and the other methods have spin only where it found one. Wavenumbers are with the slab held still, so by the reduced mass the stretch of a bond to one of its atoms is too low, by up to about half where that atom is much the lighter. Reactants and products are each at their lowest found, and apart, from runs that aren't among those timed here. Free molecules and solids were relaxed in rev-vdW-DF2 too, in cells and meshes of their own, and each method has one cutoff for them and the slab. Atoms count as bonded within 1.22 times the sum of their covalent radii plus 0.1 Å, and hollows of different stacking aren't told apart.", "search": "The learned potential PET-MAD began 18 scans and 40 guesses with the bonds half made, and refined the lowest, which it also tried at 24 other places. Another learned potential climbed from 32 copies of the lowest tops. DFT tried 3 of the lowest paths, and a lower one may exist. Moves between sites and conformers are taken to be faster than the step. One calculator jumped between all these structures, which is the likely cause of any warning on its trajectory's energy.", "known_errors": ["Against 15 barriers of small molecules on Ru, Rh, Ir and NiAl, derived from measurements (three are those of functionals that match molecular beams, one of them RPBE), the mean absolute error was 0.41 eV (46% of the mean size) in rev-vdW-DF2, 0.50 (55%) in r²SCAN+rVV10, 0.35 (39%) in optB88-vdW and 0.16 (18%) in RPBE. On average rev-vdW-DF2 put the 7 from the gas 0.56 eV (77%) too low, the 5 splittings on the surface 0.29 eV (31%) too low and the 3 recombinations 0.28 eV (22%) too high. In rev-vdW-DF2, 29 differences between them of over 0.2 eV (0.87 on average) were 58% off, and 86% had the right sign. So rev-vdW-DF2 missed our pass mark (0.2 eV and 25%, with differences under 50% off and 85% right in sign). RPBE met it. Trends between faces are barely tested. No measured case had a halogen, a precursor or a large ligand, or was on Mo or a silicide.", "A random 162 steps were searched again on PET-MAD alone, about three times as hard and from another seed. In rev-vdW-DF2 its top was over 0.1 eV lower (about 14% of a typical barrier) in 24, and that much higher in 11. Only 10 of the lower ones were converged saddles that lead to the products, and those were at most 0.5 eV lower.", "As a test of the program alone, VASP made r²SCAN+rVV10 single points on the same structures for 1099 steps of smaller fragments without spin. Its barriers differed from our DFT code's by a mean 0.004 eV (0.6% of their mean size), and by at most 0.03."], "outcome": "The top is a saddle that was converged on DFT's forces, with a negative curvature along its mode. DFT relaxations from its two sides gave the structures before and after it. Those could stop at 0.05 eV/Å, so either may be a shelf and no true minimum.", "top_above_the_reactants_eV": {"rev-vdW-DF2": 1.11, "r²SCAN+rVV10": 1.15, "optB88-vdW": 1.06, "RPBE": 1.24, "range": "0.18 eV, 16% of their mean size (0.09 eV without RPBE)"}, "top_above_the_free_molecule_eV": {"rev-vdW-DF2": 0.38, "r²SCAN+rVV10": 0.31, "optB88-vdW": 0.32, "RPBE": 1.0, "range": "0.69 eV, 137% of their mean size (0.07 eV without RPBE)", "signs": "agree"}, "reaction_energy_eV": {"rev-vdW-DF2": -1.36, "r²SCAN+rVV10": -1.65, "optB88-vdW": -1.44, "RPBE": -1.32, "range": "0.33 eV, 23% of their mean size (0.29 eV without RPBE)", "signs": "agree"}, "rates": {"about": "By transition-state theory, at kT/h over the highest in free energy of the top and the two sides, with no tunnelling, diffusion or count of equivalent paths. Where two fragments meet, a constant is per site, and is to be multiplied by both coverages. The adsorbate's atoms vibrate harmonically on a rigid slab, with imaginary modes and those under 50 cm⁻¹ raised to that, which understates the entropy of what is loosely bound.", "°C": [200, 300, 400], "forward": {"rev-vdW-DF2_zero_point_change_to_the_top_eV": -0.11, "rev-vdW-DF2_prefactor_over_the_top_at_300_°C_per_s": "2.4e+12", "log10_rate_constant_per_s": {"rev-vdW-DF2": [1.5, 3.5, 4.9], "r²SCAN+rVV10": [1.2, 3.2, 4.7], "optB88-vdW": [2.1, 4.0, 5.3], "RPBE": [0.2, 2.4, 3.9], "range": [1.9, 1.6, 1.4], "range_without_RPBE": [0.9, 0.8, 0.6]}}, "backward": {"rev-vdW-DF2_zero_point_change_to_the_top_eV": 0.01, "rev-vdW-DF2_prefactor_over_the_top_at_300_°C_per_s": "2.0e+12", "log10_rate_constant_per_s": {"rev-vdW-DF2": [-14.1, -9.5, -6.3], "r²SCAN+rVV10": [-17.6, -12.3, -8.7], "optB88-vdW": [-14.5, -9.8, -6.5], "RPBE": [-15.2, -10.4, -7.0], "range": [3.5, 2.8, 2.4], "range_without_RPBE": [3.5, 2.8, 2.4]}}, "from_the_gas": {"about": "Of an ideal gas that is trapped at every collision, and then either leaves or takes this step, on 15 sites a nm².", "collisions_per_site_and_s_at_10_Pa": [14000.0, 13000.0, 12000.0], "log10_chance_per_collision": {"rev-vdW-DF2": [-7.3, -6.5, -5.9], "r²SCAN+rVV10": [-6.5, -5.9, -5.4], "optB88-vdW": [-6.6, -6.0, -5.5], "RPBE": [-13.9, -12.0, -10.6], "range": [7.4, 6.1, 5.2], "range_without_RPBE": [0.8, 0.6, 0.5]}}}, "in_rev-vdW-DF2": {"apart": {"CH3OH*": "O to 1 Al", "CH3*": "C to 1 Al", "OH*": "O to 1 Al and 1 Cu"}, "along_the_path": {"before": {"eV_against_the_top_on_the_structures_mesh": -1.05, "parting_C1–O5_Å": 1.46, "bonded": "O to 1 Al"}, "top": {"eV_against_the_top_on_the_structures_mesh": 0.0, "parting_C1–O5_Å": 2.0, "bonded": "O to 1 Al"}, "after": {"eV_against_the_top_on_the_structures_mesh": -2.35, "parting_C1–O5_Å": 4.41, "bonded": "C to 1 Al; O to 1 Al and 1 Cu"}}, "at_the_top": {"bonds_to_the_slab_Å": {"O5–Al(s)": [1.85]}, "own_bonds_Å": {"C1–H2": 1.09, "C1–H3": 1.09, "C1–H4": 1.08, "O5–H6": 0.98}, "bader_charge_e": -0.54, "bader_charges_e": {"C1": -0.04, "H2": 0.07, "H3": 0.04, "H4": 0.08, "O5": -1.23, "H6": 0.54}, "work_function_eV": {"clean": 4.6, "with_it": 4.29}, "largest_move_of_a_slab_atom_Å": 0.16, "wavenumbers_cm-1": "490i 105 115 157 186 227 404 463 724 818 859 919 1310 1357 2982 3156 3210 3563", "structure_Å": "C1 0.00 0.00 1.78; H2 0.28 -0.55 2.69; H3 0.40 -0.34 0.83; H4 -0.85 0.67 1.82; O5 1.27 1.55 1.77; H6 2.12 1.15 2.07; Al(s) 1.32 2.31 0.09"}}, "notes": ["No barrier was sought between the gas and its adsorbed state."], "run_times": ["a search for a fragment's poses with the learned potential PET-MAD (78 atoms): 135 s on 16 vCPUs (Intel Xeon).", "a search for a step's saddles with the learned potential PET-MAD (78 atoms): 869 s on 16 vCPUs (Intel Xeon).", "rev-vdW-DF2 search for a saddle and its ends in our DFT code, with the learned potential PET-MAD choosing the steps (78 atoms): 1,272 s on 16 vCPUs (Intel Xeon).", "rev-vdW-DF2 relaxation of a slab in our DFT code (72 atoms): 53 s on 16 vCPUs (Intel Xeon).", "rev-vdW-DF2 single point on a slab in our DFT code, with a search for lower electronic states, 3 runs (72 to 78 atoms): 18 to 630 s each on 16 vCPUs (AMD EPYC, Intel Xeon).", "r²SCAN+rVV10 single point on a slab in our DFT code, with a search for lower electronic states, 2 runs (72 to 78 atoms): 100 to 152 s each on 16 vCPUs (AMD EPYC, Intel Xeon).", "optB88-vdW single point on a slab in our DFT code, with a search for lower electronic states, 2 runs (72 to 78 atoms): 28 to 34 s each on 16 vCPUs (AMD EPYC).", "RPBE single point on a slab in our DFT code, with a search for lower electronic states, 2 runs (72 to 78 atoms): 21 to 44 s each on 16 vCPUs (AMD EPYC).", "searches for saddles and their ends with a learned potential, and not DFT (78 atoms): 34 s on one shared H100.", "rev-vdW-DF2 force constants of an adsorbate by finite differences in our DFT code (78 atoms): 784 s on 16 vCPUs (Intel Xeon)."]}